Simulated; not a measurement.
{"formula": "CsKYb2P2", "space_group": "P4mm", "property": "electric field gradients and quadrupole couplings", "method": {"name": "r²SCAN+rVV10", "program": "dft", "known_error": "In our tests on 74 crystals, 83 quadrupole couplings of various elements lay typically 10% from the measured ones, and within 25% four times in five, though small ones can be far off."}, "notes": ["The gradients are for atoms at rest. Vzz is the tensor's principal value of largest size. A coupling is the size of eQVzz/h, for the isotope's tabulated quadrupole moment Q (Stone, IAEA, INDC(NDS)-0833, 2021). A site's number counts its element's sites in the structure's order.", "Spin–orbit coupling is left out, which can move the gradients at and beside Yb. In our tests it moved some heavy elements' by next to nothing, and Bi's in Bi₂Se₃ by over half.", "The remaining notes are on the crystal's structure and ground state.", "r²SCAN binds trivalent Yb too weakly, by about 0.6 eV for each Yb atom beyond its usual error, and divalent YbCl₂ by 0.4, in our tests against measurement.", "r²SCAN puts ytterbium's filled 4f states too high, so the real gap may be much wider than r²SCAN's."], "values": {"sites": {"Cs": {"Vzz_1e21_V_per_m2": -2.71, "asymmetry": 0.0, "isotope": "133Cs", "quadrupole_coupling_size_MHz": 0.225, "highest_NQR_line_MHz": 0.048}, "K": {"Vzz_1e21_V_per_m2": -1.08, "asymmetry": 0.0, "Vzz_axis": "along c (towards a neighbouring P)", "isotope": "39K", "quadrupole_coupling_size_MHz": 1.57, "highest_NQR_line_MHz": 0.785}, "Yb": {"Vzz_1e21_V_per_m2": null}, "P1": {"Vzz_1e21_V_per_m2": 1.33, "asymmetry": 0.0}, "P2": {"Vzz_1e21_V_per_m2": 2.13, "asymmetry": 0.0}}}, "structure": {"cell": {"a": 4.939, "c": 7.839}, "sites": [["Cs", "1a", 0, 0, 0], ["K", "1b", 0.5, 0.5, 0.2454], ["Yb", "2c", 0.5, 0, 0.6197], ["P", "1a", 0, 0, 0.4453], ["P", "1b", 0.5, 0.5, 0.8003]], "relaxed_in": "r²SCAN+rVV10", "starting_structure": "a calculated one from the Open Quantum Materials Database"}, "ground_state": {"method": "r²SCAN+rVV10", "program": "dft", "energy_above_hull_meV_per_atom": 67, "magnetic_order": "none"}, "notes_on_the_results": {"notes": ["In 10²¹ V/m², Vzz comes out as +12.9 (asymmetry 0.01) at Yb. That isn't given as a value, since the f shell may be partly filled, and this calculation can't be relied on for which of its orbitals are filled.", "The remaining notes are on the crystal's structure and ground state.", "Spin–orbit coupling takes the ground state's density of states at the Fermi level from 0.00 to 0.79 per eV per atom."]}, "run_times": {"this_property": ["r²SCAN+rVV10 single point with electric field gradients (6 atoms, 490 k-points): 47 s on 4 vCPUs (Intel Xeon)."]}}